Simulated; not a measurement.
{"formula": "K3PaF7", "space_group": "Cm", "property": "Bader charges", "method": {"name": "r²SCAN, with Bader's analysis of the density", "program": "our DFT code", "known_error": "In our tests on over 100 crystals, our DFT code's and VASP's mean charges of an element differed by 0.01 e in the median, and by about 0.3 e at most, in perchlorates, where our DFT code's match a calculation with all the electrons."}, "notes": ["A Bader charge is not an oxidation state: in a salt it's usually smaller, and in an alloy it also counts how the atoms share the space.", "Our own script averages the atoms' charges, and gives any maximum of the density on a bond between two like atoms of a non-metal or metalloid to those atoms.", "The values leave out spin–orbit coupling.", "The remaining notes are on the crystal's structure and ground state.", "Few compounds of Pa have been made, so a missing competing phase is likelier than usual.", "A partly filled 5f shell has several states in r²SCAN, and a calculation can end in one that is up to 0.1 eV per atom above the lowest, with another gap and another ranking of the magnetic orders.", "r²SCAN puts the filled 5f levels of protactinium too high and the empty ones too low, so the real gap may be much wider than r²SCAN's, as it was by 1.5 to 2 eV in our tests of three dioxides.", "With spin–orbit coupling a gap in r²SCAN is usually too narrow, so it needn't be nearer the real one than the gap without.", "r²SCAN can choose the wrong magnetic order, or give one to a crystal that really has none."], "caution": "The crystal's structure or ground state is in some doubt; see the notes after the results.", "values": {"mean_charges_e": {"K": 0.9, "Pa": 2.9, "F": -0.8}, "mean_basin_volumes_Å3": {"K": 19.6, "Pa": 17.8, "F": 17.2}}, "structure": {"cell": {"a": 8.736, "b": 8.314, "c": 7.159, "beta": 125.01}, "sites": [["K", "2a", 0, 0, 0], ["K", "4b", 0.0035, 0.2661, 0.5261], ["Pa", "2a", 0.4599, 0, 0.9925], ["F", "2a", 0.1362, 0, 0.758], ["F", "2a", 0.3626, 0, 0.2266], ["F", "2a", 0.6452, 0, 0.8688], ["F", "4b", 0.1341, 0.3066, 0.244], ["F", "4b", 0.3678, 0.2233, 0.7738]], "relaxed_in": "r²SCAN", "starting_structure": "a calculated one from the Alexandria database"}, "ground_state": {"method": "r²SCAN", "program": "our DFT code", "energy_above_hull_meV_per_atom": 8, "magnetic_order": "ferromagnetic", "kind_of_order_is_decided_in_this_method": false}, "notes_on_the_results": {"notes": ["The basins leave out 8% of the cell, where the density is under 0.001 electrons per bohr³.", "The remaining notes are on the crystal's structure and ground state.", "The ground state's moments on protactinium are the spins alone, without the orbital moments that spin–orbit coupling brings. The real moments on protactinium, and their order, may be quite different, or they may vanish.", "The magnetic order is undecided, since the lowest states are too close to rank with confidence."]}, "run_times": {"this_property": ["Our DFT code, r²SCAN single point with Bader charges (11 atoms, 200 k-points, spin-polarised): 53 s on 16 vCPUs (Intel Xeon)."]}}